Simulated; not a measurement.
{"formula": "Zr4C2SbSe", "space_group": "P-6m2", "property": "electric field gradients and quadrupole couplings", "method": {"name": "r²SCAN", "program": "dft", "known_error": "In our tests on 74 crystals, 83 quadrupole couplings of various elements lay typically 10% from the measured ones, and within 25% four times in five, though small ones can be far off."}, "notes": ["The gradients are for atoms at rest. Vzz is the tensor's principal value of largest size. A coupling is the size of eQVzz/h, for the isotope's tabulated quadrupole moment Q (Stone, IAEA, INDC(NDS)-0833, 2021). A site's number counts its element's sites in the structure's order.", "Spin–orbit coupling is left out, which can move the gradients at and beside Sb. In our tests it moved some heavy elements' by next to nothing, and Bi's in Bi₂Se₃ by over half.", "At Zr1, Zr2, C and Se, a coarser mesh of k-points may change the gradient by up to a quarter, or by 0.04 × 10²¹ V/m² where it is small."], "structure": {"cell": {"a": 3.471, "c": 13.253}, "sites": [["Zr", "2g", 0, 0, 0.353], ["Zr", "2h", "1/3", "2/3", 0.1702], ["C", "2i", "2/3", "1/3", 0.2622], ["Sb", "1a", 0, 0, 0], ["Se", "1d", "1/3", "2/3", 0.5]], "relaxed_in": "r²SCAN", "starting_structure": "a calculated one from the Open Quantum Materials Database"}, "values": {"sites": {"Zr1": {"Vzz_1e21_V_per_m2": 1.66, "asymmetry": 0.0, "isotope": "91Zr", "quadrupole_coupling_size_MHz": 7.08, "highest_NQR_line_MHz": 2.12}, "Zr2": {"Vzz_1e21_V_per_m2": 2.52, "asymmetry": 0.0, "isotope": "91Zr", "quadrupole_coupling_size_MHz": 10.7, "highest_NQR_line_MHz": 3.22}, "C": {"Vzz_1e21_V_per_m2": 0.23, "asymmetry": 0.0}, "Sb": {"Vzz_1e21_V_per_m2": -19.5, "asymmetry": 0.0, "Vzz_axis": "along c", "isotope": "121Sb", "quadrupole_coupling_size_MHz": 256, "highest_NQR_line_MHz": 76.9}, "Se": {"Vzz_1e21_V_per_m2": 7.06, "asymmetry": 0.0}}}, "ground_state": {"method": "r²SCAN", "program": "dft", "energy_above_hull_meV_per_atom": 8, "magnetic_order": "none"}, "notes_on_the_results": {"notes": ["By Löwdin's projections, Sb's p orbital along the axis of Vzz holds 1.34 electrons, and the two across it 1.14 each on average. These counts move charge from anions to cations, so they compare only between sites with like neighbours, and to about 0.03 electron. In our tests an imbalance of under 0.2 electron followed the gradient poorly."]}, "run_times": {"this_property": ["r²SCAN single point with electric field gradients (8 atoms, 4,032 k-points): 17 s on 16 vCPUs (AMD EPYC).", "r²SCAN single point with electric field gradients (8 atoms, 1,620 k-points): 34 s on 4 vCPUs (AMD EPYC).", "r²SCAN single point (8 atoms, 784 k-points): 23 s on 4 vCPUs (AMD EPYC).", "Together these used 8.3 vCPU-minutes."]}}